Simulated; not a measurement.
{"series": "β-Hydride elimination from tBu in Ti(tBu)Z3, in the gas", "what_changes": "the ligand Z, which stays", "about": "These values are gathered from the members' own records, and the series may have further members that aren't given here. A pair of members is compared in the methods that have both. The methods disagree on it if two put it in opposite orders, each by more than any stated margin, and it's otherwise too close to tell if one is within that margin. Signs are counted likewise. A percentage is null where the mean size is within the margin. Agreement between methods doesn't show that they're right.", "quantities": [{"quantity": "the reaction's enthalpy at 298 K, in kJ/mol", "methods_and_checks": ["Single points, in Gaussian bases, on PBE0-D3(BJ) structures, with shared vibrational and spin–orbit terms. CCSD(T) is in a triple-zeta basis, with MP2's correction to quadruple zeta. A member may never have been made. The check that follows covers only the members that are marked as within it. On 16 measured enthalpies of reductive elimination (of H2, CH4, SiH4 or a halogen, mostly from groups 13 and 14), ωB97M-V is off by a mean of 11 kJ/mol (3.7%), and passes the marks that were set beforehand."], "members": [{"member": "Ti(tBu)4 (Z = tBu, tert-butyl)", "ωB97M-V": 92.5, "PBE0-D3(BJ)": 102.7, "r²SCAN-D4": 95.8, "ωB97M(2)": 98.7}, {"member": "Ti(tBu)Cl3 (Z = Cl)", "ωB97M-V": 130.1, "PBE0-D3(BJ)": 145.4, "r²SCAN-D4": 140.3, "ωB97M(2)": 138.7, "CCSD(T)": 140.8}, {"member": "Ti(tBu)(NMe2)3 (Z = NMe2, dimethylamido)", "ωB97M-V": 89.2, "PBE0-D3(BJ)": 101.5, "r²SCAN-D4": 93.3, "ωB97M(2)": 93.1, "CCSD(T)": 95.7}, {"member": "Ti(tBu)(OMe)3 (Z = OMe, methoxo)", "ωB97M-V": 101.9, "PBE0-D3(BJ)": 115.2, "r²SCAN-D4": 111.8, "ωB97M(2)": 107.4, "CCSD(T)": 112.3}], "agreement": {"margin": 4.0, "all methods": {"on_each_member's_sign": {"agree": 4, "disagree": 0}, "on_each_pair's_order": {"agree": 5, "disagree": 0, "too_close_to_tell": 1}}, "PBE0-D3(BJ) against ωB97M-V": {"on_each_member's_sign": {"agree": 4, "disagree": 0}, "on_each_pair's_order": {"agree": 5, "disagree": 0, "too_close_to_tell": 1}, "mean_difference": 12.8, "mean_absolute_difference_as_percent_of_the_mean_size": 12.4, "mean_absolute_difference_in_changes_between_members_as_percent_of_their_mean_size": 12.3}, "r²SCAN-D4 against ωB97M-V": {"on_each_member's_sign": {"agree": 4, "disagree": 0}, "on_each_pair's_order": {"agree": 5, "disagree": 0, "too_close_to_tell": 1}, "mean_difference": 6.88, "mean_absolute_difference_as_percent_of_the_mean_size": 6.6, "mean_absolute_difference_in_changes_between_members_as_percent_of_their_mean_size": 20.1}, "ωB97M(2) against ωB97M-V": {"on_each_member's_sign": {"agree": 4, "disagree": 0}, "on_each_pair's_order": {"agree": 5, "disagree": 0, "too_close_to_tell": 1}, "mean_difference": 6.05, "mean_absolute_difference_as_percent_of_the_mean_size": 5.8, "mean_absolute_difference_in_changes_between_members_as_percent_of_their_mean_size": 11.2}, "CCSD(T) against ωB97M-V": {"on_each_member's_sign": {"agree": 3, "disagree": 0}, "on_each_pair's_order": {"agree": 3, "disagree": 0}, "mean_difference": 9.2, "mean_absolute_difference_as_percent_of_the_mean_size": 8.6, "mean_absolute_difference_in_changes_between_members_as_percent_of_their_mean_size": 10.3}}}, {"quantity": "the saddle point's enthalpy over the separate reactants at 298 K, in kJ/mol", "methods_and_checks": ["Single points, in Gaussian bases, on PBE0-D3(BJ) structures, with shared vibrational and spin–orbit terms. CCSD(T) is in a triple-zeta basis, with MP2's correction to quadruple zeta. A member may never have been made. The check that follows covers only the members that are marked as within it. A check on 9 measured activation energies (of β-hydride elimination from alkyls of B, Al and Ga, and of the decay of SiH4, Si2H6 and GeH4) missed its marks, as only 5 gave a saddle in PBE0. With ωB97M-V added for such saddles, 9 of the same cases give one, and ωB97M-V is off by a mean of 10 kJ/mol (6.3%), and most on Si2H6, whose saddle lies under its products. Its changes between like molecules are 83% off, and too few are clear for a verdict."], "members": [{"member": "Ti(tBu)4 (Z = tBu, tert-butyl)", "ωB97M-V": 165.4, "PBE0-D3(BJ)": 167.2, "r²SCAN-D4": 163.6, "ωB97M(2)": 163.4}, {"member": "Ti(tBu)Cl3 (Z = Cl)", "ωB97M-V": 136.9, "PBE0-D3(BJ)": 136.8, "r²SCAN-D4": 134.9, "ωB97M(2)": 138.9, "CCSD(T)": 139.9}, {"member": "Ti(tBu)(NMe2)3 (Z = NMe2, dimethylamido)", "ωB97M-V": 153.5, "PBE0-D3(BJ)": 150.9, "r²SCAN-D4": 143.7, "ωB97M(2)": 153.1, "CCSD(T)": 153.1}, {"member": "Ti(tBu)(OMe)3 (Z = OMe, methoxo)", "ωB97M-V": 154.6, "PBE0-D3(BJ)": 152.6, "r²SCAN-D4": 143.2, "ωB97M(2)": 155.0, "CCSD(T)": 156.4}], "agreement": {"margin": 4.0, "all methods": {"on_each_member's_sign": {"agree": 4, "disagree": 0}, "on_each_pair's_order": {"agree": 5, "disagree": 0, "too_close_to_tell": 1}}, "PBE0-D3(BJ) against ωB97M-V": {"on_each_member's_sign": {"agree": 4, "disagree": 0}, "on_each_pair's_order": {"agree": 5, "disagree": 0, "too_close_to_tell": 1}, "mean_difference": -0.725, "mean_absolute_difference_as_percent_of_the_mean_size": 1.1, "mean_absolute_difference_in_changes_between_members_as_percent_of_their_mean_size": 17.4}, "r²SCAN-D4 against ωB97M-V": {"on_each_member's_sign": {"agree": 4, "disagree": 0}, "on_each_pair's_order": {"agree": 5, "disagree": 0, "too_close_to_tell": 1}, "mean_difference": -6.25, "mean_absolute_difference_as_percent_of_the_mean_size": 4.1, "mean_absolute_difference_in_changes_between_members_as_percent_of_their_mean_size": 42.3}, "ωB97M(2) against ωB97M-V": {"on_each_member's_sign": {"agree": 4, "disagree": 0}, "on_each_pair's_order": {"agree": 5, "disagree": 0, "too_close_to_tell": 1}, "mean_difference": 0.0, "mean_absolute_difference_as_percent_of_the_mean_size": 0.8, "mean_absolute_difference_in_changes_between_members_as_percent_of_their_mean_size": 14.8}, "CCSD(T) against ωB97M-V": {"on_each_member's_sign": {"agree": 3, "disagree": 0}, "on_each_pair's_order": {"agree": 2, "disagree": 0, "too_close_to_tell": 1}, "mean_difference": 1.47, "mean_absolute_difference_as_percent_of_the_mean_size": 1.2, "mean_absolute_difference_in_changes_between_members_as_percent_of_their_mean_size": 19.2}}}]}